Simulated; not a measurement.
{"formula": "RbK2InI4", "space_group": "P2/m", "property": "effective masses", "method": {"name": "r²SCAN+rVV10 without spin–orbit coupling or phonons, as the bare bands' conductivity masses, averaged over each edge's carriers at 300 K", "program": "The DFT code and BoltzTraP2 26.3.1", "known_error": "In our tests against HSE06 with spin–orbit coupling, r²SCAN's mean masses were 8% off for the electrons of 12 semiconductors and 13% off for the holes of nine, which were mostly too light."}, "notes": ["A carrier's mass is the harmonic mean over directions.", "The distance to the next band is the least at one k-point, among the states within 0.1 eV of the edge.", "Spin–orbit coupling on its heavy atoms can change the masses markedly.", "Coordinates of k are in the reciprocal axes of the conventional cell.", "The remaining notes are on the crystal's structure and ground state.", "The gap of a halide in r²SCAN+rVV10 is typically 25 to 35% too narrow, by our tests."], "values": {"electron_mass_mₑ": 0.6, "electron_masses_by_direction_mₑ": {"along b": 0.35, "at 5° from the normal to the ab plane": 0.64, "at 5° from a": 1.7}, "electron_density_of_states_mass_mₑ": 0.75, "effective_density_of_conduction_states_at_300_K_per_cm3": 1.6e+19, "conduction_bottom_at": "zone-boundary point k = (0.5, 0, 0)", "distance_to_the_next_conduction_band_eV": 0.6, "hole_mass_mₑ": 2.9, "hole_masses_by_direction_mₑ": {"at 9° from the normal to the ab plane": 1.6, "along b": 4.2, "at 9° from a": 5.3}, "hole_density_of_states_mass_mₑ": 6.4, "effective_density_of_valence_states_at_300_K_per_cm3": 4e+20, "valence_top_at": "zone-boundary point k = (0, 0, 0.5)", "distance_to_the_next_valence_band_eV": 0.98}, "structure": {"cell": {"a": 8.626, "b": 4.984, "c": 8.682, "beta": 109.35}, "sites": [["Rb", "1a", 0, 0, 0], ["K", "1f", 0, 0.5, 0.5], ["K", "1g", 0.5, 0, 0.5], ["In", "1e", 0.5, 0.5, 0], ["I", "2m", 0.2552, 0, 0.7468], ["I", "2n", 0.2591, 0.5, 0.2576]], "relaxed_in": "r²SCAN+rVV10", "starting_structure": "a calculated one from the Alexandria database"}, "ground_state": {"method": "r²SCAN+rVV10", "program": "dft", "energy_above_hull_meV_per_atom": 24, "magnetic_order": "none"}, "run_times": {"this_property": ["r²SCAN+rVV10 single point with band energies, 6 runs (8 atoms, 32 k-points): from 8 s (bands at 46 k-points) to 26 s (bands at 320 k-points) on 16 vCPUs (Intel Xeon), summing to 1.9 min.", "r²SCAN+rVV10 single point with band energies (8 atoms, 32 k-points, bands at 1 k-point): 8 s on 4 vCPUs (Intel Xeon).", "BoltzTraP2, band interpolation and Boltzmann transport (8 atoms, 2 bands, 790 irreducible k-points): 20 s on 4 vCPUs (Intel Xeon).", "Together these used 31 vCPU-minutes."]}}